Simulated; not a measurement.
{"formula": "Nb3Se5Cl7", "space_group": "P2_1/m", "property": "relaxed structure and ground state", "method": {"name": "BEEF-vdW", "program": "VASP 6.6.1", "in_general": "The crystal is relaxed with density functional theory in VASP, a plane-wave PAW code, using BEEF-vdW, a nonlocal van der Waals functional that was trained on molecules, solids and surfaces, with spin. DFT starts from a learned potential's guess (PET-MAD or PET-OMat) where that lies near the starting structure, and from the starting structure too where the guess goes far. A few collinear magnetic orders are tried wherever a moment survives, and the relaxation keeps the starting symmetry unless such an order lowers it. All this is at 0 K, for perfectly ordered crystals, without zero-point energy, spin–orbit coupling or a Hubbard U. VASP gives the energies, forces and stresses, and our own optimiser moves the atoms and the cell, with the stress corrected for the finite cutoff."}, "values": {"volume_Å3_per_atom": 28.58, "density_g_per_cm3": 3.57, "formation_energy_eV_per_atom": -1.079, "band_gap_eV": 1.09, "least_direct_gap_eV": 1.09, "magnetic_order": "none"}, "structure": {"cell": {"a": 8.316, "b": 12.807, "c": 8.393, "beta": 106.43}, "sites": [["Nb", "2e", 0.0969, 0.25, 0.0421], ["Nb", "4f", 0.4742, 0.1096, 0.4423], ["Se", "2e", 0.0663, 0.25, 0.7627], ["Se", "4f", 0.2308, 0.53, 0.3995], ["Se", "4f", 0.347, 0.0271, 0.6699], ["Cl", "2e", 0.23, 0.25, 0.3966], ["Cl", "2e", 0.5655, 0.25, 0.6797], ["Cl", "2e", 0.6471, 0.25, 0.3414], ["Cl", "4f", 0.0844, 0.6185, 0.9241], ["Cl", "4f", 0.3354, 0.1168, 0.113]], "relaxed_in": "BEEF-vdW", "starting_structure": "a measured one from the Crystallography Open Database", "before_relaxation": {"space_group": "P2_1/m", "cell": {"a": 7.599, "b": 12.675, "c": 8.051, "beta": 106.27}, "sites": [["Nb", "2e", 0.0939, 0.25, 0.0223], ["Nb", "4f", 0.4767, 0.11, 0.4392], ["Se", "2e", 0.0697, 0.25, 0.7369], ["Se", "4f", 0.213, 0.5303, 0.3756], ["Se", "4f", 0.315, 0.0265, 0.657], ["Cl", "2e", 0.2108, 0.25, 0.375], ["Cl", "2e", 0.5545, 0.25, 0.6819], ["Cl", "2e", 0.6762, 0.25, 0.3532], ["Cl", "4f", 0.1094, 0.6164, 0.9596], ["Cl", "4f", 0.354, 0.1182, 0.0983]]}}, "measured": ["Measured at an unlisted temperature: a = 7.599 Å, b = 12.675 Å, c = 8.051 Å and β = 106.27° (Rijnsdorp and Jellinek, Journal of Solid State Chemistry 28, 149, 1979; COD 1525157). The relaxed volume is 15.2% larger. In the measured cell, the relaxed fractional coordinates put every atom within 0.30 Å of its measured place."], "notes_on_the_results": {"notes": ["Relaxed Nb₃Se₅Cl₇: space group P2_1/m, 30 atoms in the primitive cell, 28.58 Å³ per atom, 3.57 g/cm³", "Neighbours: Nb1 has 1 Se at 2.29 Å and 5 Cl (2 at 2.33, 2 at 2.56 and 1 at 2.87 Å) [NbSeCl₅ octahedron, uneven bonds, angles 73 to 104°]. Nb2 has 4 Cl at 2.59 to 2.68 Å, 4 Se (2 at 2.64 and 2 at 2.65 Å) and 1 Nb at 2.96 Å. Se1 has 1 Nb at 2.29 Å. Se2 and Se3 have 1 Se at 2.32 Å and 2 Nb at 2.64 to 2.65 Å. Cl1 has 3 Nb (2 at 2.66 and 1 at 2.87 Å). Cl2, Cl3 and Cl5 have 2 Nb at 2.56 to 2.68 Å (86 to 110° apart). Cl4 has 1 Nb at 2.33 Å.", "The strongest bonds, judged by their lengths, form chains, and the shortest contact between those is Se–Cl at 3.70 Å.", "Formation energy: −1.079 eV per atom, from bcc Nb (space group Im-3m), trigonal Se (space group P3_121) and Cl₂ molecules.", "Magnetism: no moments. No lower state came from starting with parallel or opposed spins.", "Band gap (BEEF-vdW): 1.09 eV, direct, at the zone-boundary point k = (0.5, 0, −0.5). Here k is in the reciprocal axes of the conventional cell."]}, "run_times": {"this_calculation": ["VASP, BEEF-vdW single point, 3 runs (30 atoms, 8 k-points, light settings): from 2.9 min to 9.3 min (spin-polarised) on 32 vCPUs, summing to 15 min.", "The learned potential PET-OMat, finite-difference Hessian to precondition DFT's relaxation, 2 runs (30 atoms): 10 to 12 s each on 4 vCPUs (Intel Xeon).", "VASP, BEEF-vdW relaxation, 2 runs (30 atoms): 14 min (8 k-points, 8 steps) and 20 min (36 k-points, 3 steps) on 32 vCPUs.", "VASP, BEEF-vdW single point with band energies (30 atoms, 12 k-points, bands at 102 k-points): 23 min on 32 vCPUs (AMD EPYC).", "Together these used 38 vCPU-hours."]}}